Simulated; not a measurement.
{"formula": "LaAgTiO4", "space_group": "P4/nmm", "property": "spin–orbit splittings at the band edges", "method": {"name": "r²SCAN with spin–orbit coupling", "program": "dft", "known_error": "In our tests on 11 semiconductors with no atom heavier than tellurium, r²SCAN's split-off energies were typically 5% under the measured ones (in Carrier and Wei, arXiv:cond-mat/0403409), while its gaps are usually too narrow, and its spin splittings have had only one test against measurement (Sakano et al., arXiv:1205.3005)."}, "notes": ["The bands, and so the gap, were made self-consistent with spin–orbit coupling, with no atom moved.", "The crystal has an inversion, which with time reversal keeps every level twofold, so no band's spins are split.", "Coordinates of k are in the reciprocal axes of the conventional cell.", "The remaining notes are on the crystal's structure and ground state.", "r²SCAN puts Cu's and Ag's filled d levels too high, so such a compound's gap is typically 0.8 to 1.5 eV too narrow, and can close."], "values": {"r²SCAN_gap_without_the_coupling_eV": 1.93, "r²SCAN_gap_with_the_coupling_eV": 1.9, "valence_top_at": "near k = (0.49, 0, 0)", "conduction_bottom_at": "Γ", "valence_spin_splitting_meV": 0, "valence_spin_splitting_coefficient_α_eV_Å": 0, "conduction_spin_splitting_meV": 0, "conduction_spin_splitting_coefficient_α_eV_Å": 0}, "structure": {"origin_choice": 2, "cell": {"a": 3.717, "c": 13.533}, "sites": [["Ag", "2c", 0.25, 0.25, 0.0758], ["La", "2c", 0.25, 0.25, 0.3923], ["Ti", "2c", 0.25, 0.25, 0.7738], ["O", "2c", 0.25, 0.25, 0.5692], ["O", "2c", 0.25, 0.25, 0.9045], ["O", "4f", 0.75, 0.25, 0.265]], "relaxed_in": "r²SCAN", "starting_structure": "a measured one from the Crystallography Open Database"}, "ground_state": {"method": "r²SCAN", "program": "dft", "energy_above_hull_meV_per_atom": 83, "magnetic_order": "none"}, "notes_on_the_results": {"notes": ["Without the coupling, neither edge is a threefold level that lies clear of the other bands, so no split-off energy is given."]}, "run_times": {"this_property": ["r²SCAN+SOC single point with band energies (14 atoms, 50 k-points, with a search for the band edges): 92 s on 16 vCPUs (Intel Xeon)."]}}